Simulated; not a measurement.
{"formula": "Mg3Al2Si3O12", "space_group": "Ia-3d", "property": "point defect", "of": {"defect": "Ti on Al's site"}, "method": {"name": "HSE06 supercell at one k-point, with the atoms held where r²SCAN left them after a search in PBEsol, and corrected for its size", "program": "VASP 6.6.1, with our DFT code for the band gap and the permittivities, and pydefect 0.10.1 for the correction"}, "notes": ["Where Ti has a partly filled d or f shell, its levels are less sure, since its structures and spins come from semilocal functionals, and a hybrid too can misplace such a shell.", "Each charge's spin was chosen at a k-point that splits degenerate levels, and in PBEsol unless another came close there, so a higher one may be the true one. Only the nearest neighbours are listed, so longer bonds may be left out.", "The remaining notes are on the crystal's structure and ground state.", "The gap in r²SCAN is typically 20 to 30% too narrow, by our tests."], "caution": "Some of these results are doubtful; see the notes after them.", "values": {"host_band_gap_eV": 7.05, "stable_charges": [1, 0, -1], "transition_levels": [{"charges": "+1/0", "above_valence_band_eV": 3.97, "below_conduction_band_eV": 3.08}, {"charges": "0/-1", "above_valence_band_eV": 6.22, "below_conduction_band_eV": 0.83}]}, "structure": {"cell": {"a": 11.449}, "sites": [["Mg", "24c", 0.125, 0, 0.25], ["Al", "16a", 0, 0, 0], ["Si", "24d", 0.375, 0, 0.25], ["O", "96h", 0.033, 0.5506, 0.3467]], "relaxed_in": "r²SCAN", "starting_structure": "a measured one from the Crystallography Open Database"}, "ground_state": {"method": "r²SCAN", "program": "our DFT code", "energy_above_hull_meV_per_atom": 17, "magnetic_order": "none"}, "notes_on_the_results": {"notes": ["Charges from +1 to −1 were calculated, in a supercell of 80 atoms whose images lie 9.9 Å apart. There, at one mean-value k-point, away from Γ, VASP relaxed 13 defect structures with PBEsol, and then, with r²SCAN, the best at each charge that the defect held. A relaxation stops, often at its first step in the second functional, once it is predicted to gain under 4 meV more in the first or 8 meV in the second, and that gain is counted. One that runs out of steps may have up to 50 meV left. The size correction (after Kumagai and Oba) uses a static permittivity of 13.1.", "VASP then ran HSE06 on three of the defect's structures and on the perfect cell, with the atoms held. Those are the states that were stable in r²SCAN or might become so, with any other spin that lay lowest in PBEsol but that neither of the two could hold, and the hybrid hasn't tested any other charge. The valence-band top is the perfect cell's highest level, moved by r²SCAN's step from its k-point to the true top, and the gap of 7.1 eV is HSE06's by our DFT code.", "As the Fermi level rises through the gap, the defect's charge goes from +1 to 0, then −1. (+1/0) lies 3.97 eV above the valence-band top and 3.08 eV below the conduction-band bottom. (0/−1) lies 6.22 eV above the valence-band top and 0.83 eV below the conduction-band bottom.", "Counting from the valence-band top, the study from r²SCAN's energies, in the same gap, has (+1/0) at 4.46 eV; (0/−1) at 6.35 eV.", "At a charge of +1, it has 6 O at 1.93 Å, where Al had 6 O at 1.89 Å. At a charge of 0, with one unpaired electron and 98% of the atoms' spin on one Ti, it has 6 O at 2.01 Å, where Al had 6 O at 1.89 Å. At a charge of −1, with two unpaired electrons and 97% of the atoms' spin on one Ti, it has 6 O at 2.08 to 2.12 Å, where Al had 6 O at 1.89 Å.", "HSE06 often makes so wide a gap too narrow, by a few tenths of an eV or, in the widest, by over 2 eV, so levels may lie further from one edge or both than is given, and one just inside the true gap may be missed."], "on_the_method": {"known_error": "Twenty donors' levels were 0.13 eV from measured ones on average, but the eight deeper than 0.1 eV were 0.3 off and the worst 1.2."}}, "run_times": {"this_property": ["Our DFT code, r²SCAN single point (80 atoms, 3×3×3 k-mesh): 8 s on 16 vCPUs (AMD EPYC).", "Our DFT code, HSE06 single point (80 atoms, 2×2×2 k-mesh): 2.9 min on 16 vCPUs (AMD EPYC).", "Our DFT code, r²SCAN single point with band energies (80 atoms, 3×3×3 k-mesh, bands at 4 k-points): 12 s on 16 vCPUs (AMD EPYC).", "Our DFT code, r²SCAN DFPT Γ-point phonons, permittivity and Born charges with their ground state (80 atoms, 3×3×3 k-mesh, further k-points of its own for the field's response): 2.5 min on 16 vCPUs (AMD EPYC).", "pydefect, finite-size charge corrections, 14 runs: 2 to 3 s each on 4 vCPUs (AMD EPYC), summing to 34 s.", "Its runs, timed or not, include those on the perfect crystal, and the semilocal search for the defect's structures."]}}